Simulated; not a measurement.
{"defect": "a dangling bond on Ga, backed by three N", "passivant": "Mg in place of the Ga", "place": "0.6 Å into the Al₀.₂₅Ga₀.₇₅N from interface 1, the metal face, (0001), of Al₀.₂₅Ga₀.₇₅N under SiO₂", "stack": "SiO₂ on the polar faces of Al₀.₂₅Ga₀.₇₅N", "series": ["one dangling bond's passivants (at H156, a dangling bond on Ga, backed by three N) in a stack of SiO₂ on the polar faces of Al₀.₂₅Ga₀.₇₅N, by the passivant"], "model": "The clean cell has 266 atoms and is 11.5 × 11.5 Å in the plane. It repeats 12 Å of Al₀.₂₅Ga₀.₇₅N and 13 Å of amorphous SiO₂, with no vacuum. In the plane the Al₀.₂₅Ga₀.₇₅N has r²SCAN's lattice constant of GaN (a = 3.184 Å). About a quarter of each plane's cations are Al, at random, but its band edges are an ordered alloy's. The film is one small, fully bonded network of about 2.3 g/cm³, which stands in for the glass. Interface 1 has nine Ga–O and three Al–O bonds to the film. Interface 2 has seven N–Si and four N–Ga bonds to the film, with four Ga atoms in the film beside it. Both faces' bonding was chosen by counting electrons, to fill every bond and to offset the crystal's polarisation. The cell has one threefold Al atom and three threefold O atoms. The cell began with the bonds of a model of SiO₂ on the polar faces of GaN. That is one of 48 networks that were annealed by switching bonds under a model of springs, with six H atoms on chosen sorts of site. The learned potential PET-MAD relaxed the lowest, and r²SCAN chose among eight for a low energy, a clean gap, a small field in the channel and a usual density. The cell was aged until 47 anneals and pushes with PET-MAD proposed nothing that r²SCAN put 0.01 eV lower. r²SCAN then relaxed its atoms and its period. A real interface has many local structures, and this is only one.", "method": "Plane-wave PAW DFT in our DFT code, with waves that fade out about a cutoff of 510 eV and end at 561, the one k-point (¼, ¼, ¼) and 0.01 eV of Gaussian smearing. The meta-GGA r²SCAN and the screened hybrid HSE06 each relaxed all the atoms, at a fixed lattice. The learned potential PET-MAD, which knows no charge, relaxed 12 starts of the bare defect and 17 with the passivant, and proposed their forms. Rough neutral single points, and then the relaxed states' orbitals, suggested which charges could be stable with the Fermi level between about -1.0 and 5.3 eV on HSE06's scale below. No charge past ±4 was tried, nor past ±2 in a cell that differs from the clean one only by an O atom or an added H. r²SCAN relaxed the likeliest forms, and any that were built by rule, with the charge +1, 0 or −1 when bare and +2, +1 or 0 with the passivant. HSE06 relaxed the lowest of them, and further starts. Each charge's lowest state was then solved again with a free spin and a search for lower electronic states. A charge counts only if it stays at the defect, and its periodic images are removed by this study's own solution of Komsa and Pasquarello's model for layered dielectrics. The single points are only of the charges that HSE06 holds. So small a cell can't show a shallow level. A layer's band edges are calculated apart, in the same functional on a k-mesh, and lined up by the potential at its inner atoms. They are the bulk material's, and lack a thin layer's confinement, though a monolayer's are those of the lone sheet. A crystal's have r²SCAN's shift from spin–orbit coupling, which nothing else has, and a glass's lie in the tails of its bands. No energy has vibrations or temperature.", "known_errors": "Against 10 measured activation energies of H₂'s reaction with dangling bonds and of the H's loss, with zero-point terms, HSE06 was 0.35 eV off on average (16% of their size). That missed our marks, but beat predicting no change between like cases. The others' mean misses were: HISS 0.36 eV (17%), r²SCAN 0.39 eV (18%). At the Si and Ge of a channel, its barriers counted from H₂ in the gas were on average 0.33 eV too low (21%), and its energies to free an H atom 0.48 eV too high (18%). Some of the measured barriers count from H₂ dissolved in the oxide, which could move that first error by 0.1 eV (6%) either way. Those are all in Si, SiGe, SiC or SiO₂, and no other material's, passivant's or step's energy was checked. r²SCAN's anharmonic X–H stretches were on average 2.6% from 12 measured ones, some of them on free surfaces. That failed our check, as it did no better between like cases than predicting no change. Against 10 measured levels of dangling bonds at Si and SiC under SiO₂, HSE06 was 0.58 eV off on average (28% of the gap). That failed our check, as it did no better between like cases than predicting no change. On Si its +1/0 levels were on average 0.31 eV too low (28%), and its 0/−1 levels 0.13 eV too high (12%). On SiC those of a C adatom over a second-layer C, which may not be the measured centre, were 2.01 eV too high (62%). On the hollow site, which was tried afterwards, its +1/0 level was 0.43 eV too low (13%), and its 0/−1 level 0.92 eV too high (28%). Against 46 measured levels of main-group defects in bulk crystals, placed in the middle of such stacks' channels, HSE06 gave a value for 43, and was 0.13 eV off on average (7% of the gap). That missed our marks, but beat predicting no change between like cases. Against 24 measured levels of transition metals placed likewise, HSE06 was 0.18 eV off on average (13% of the gap). That passed our check. Against 9 measured levels in insulators, which are less surely assigned, HSE06 gave a value for 7, and was 0.54 eV off on average (8% of the insulator's calculated gap), mostly too low. That missed our marks, but beat predicting no change between like cases. Against 36 measured valence offsets at insulators, HSE06 was 0.73 eV off on average (36% of their size), mostly too low. That missed our marks, but beat predicting no change between like cases. HSE06's isotropic hyperfine couplings were a median of 22% from 9 measured ones. That missed our marks, but beat predicting no change between like cases. This stack's HSE06 barrier for holes from Al₀.₂₅Ga₀.₇₅N into amorphous SiO₂, at its (0001) face, is 2.27 eV (70%) under one laboratory's measurement. A 4×4 k-mesh moved r²SCAN's formation energies of seven defects by up to 0.03 eV (about 1%) in a stack on Si that is 12 Å wide, and a Si vacancy's by 0.18 eV (about 5%) in one of 11 Å. The search for forms had one round unless the method says two, and it can miss a lower one, above all in a glass. After one round, a harder search put some charge over 0.1 eV lower in r²SCAN in 18 of 70 random defects, by 0.55 eV on average (19% of those formation energies) and up to 1.3. After two, a third round did so in 8 of 50 others, by 0.47 eV on average (23% of those formation energies) and up to 1.0. A state with fewer than two unpaired electrons had our DFT code's light search for lower electronic states, and its standard one lowered none of 180 such states. In 139 defects, VASP's r²SCAN levels on the same structures differed by 0.02 eV on average (0.8% of the first layer's HSE06 gap). In 73 cases drawn at random, a wider search from another seed found a passivated form over 0.1 eV lower in r²SCAN for 21, by up to 3.44 eV (74% of its binding energy). In 69 cases, VASP's r²SCAN binding energy on the same structures differed by 0.03 eV on average (0.5%).", "notes": ["Where a charge has rebonded, that goes into its binding and reaction energies too.", "At a level outside the gap of Al₀.₂₅Ga₀.₇₅N, one of the two charges would in time give its carrier to those bands. It stays at the defect here, since this thin cell's gap is wider or its own atoms hold it.", "With the passivant: In HSE06's charge +2 and +1 every held start rebonded, so that the defect left the site at which it was made, or spread into the glass. A level to a charge that stayed includes that rearrangement, which needn't be undone when the carrier returns.", "With the passivant: HSE06's charge +2 has opposed spins, and is a broken-symmetry state.", "With the passivant: In charge +2 it lies 0.8 Å into the amorphous SiO₂ from interface 1, the metal face, (0001), of Al₀.₂₅Ga₀.₇₅N under SiO₂."], "conventions": "Edges, levels and orbitals count from each functional's own valence edge of Al₀.₂₅Ga₀.₇₅N, where that layer comes nearest to the bare defect. A built-in field makes that edge vary with depth, which moves any energy that changes the charge. A binding energy is what it takes to remove the passivant, and a reaction energy is negative where passivation gives energy off. A solid element has its r²SCAN structure, a dense k-mesh, and no spin unless it's Cr, Mn, Fe, Co or Ni. A hybrid's energy for a metal is a doubtful zero, as the program often warned there of an unstable state, and its search lowered Co and Ni by 0.1 to 0.3 eV an atom. An energy at an edge or at mid-gap has the Fermi level there in Al₀.₂₅Ga₀.₇₅N, and each defect in its lowest held charge. Atoms keep their numbers in the clean stack, added ones follow those, and z runs across the layers. Each near atom is at its periodic image nearest the defect, so a bond may cross the cell's edge. An IAO charge is an atom's charge in our DFT code's intrinsic atomic orbitals.", "band_edges_eV": {"HSE06": {"Al₀.₂₅Ga₀.₇₅N": {"valence": 0.0, "conduction": 3.72}, "amorphous SiO₂": {"valence": -0.98, "conduction": 6.49}}, "HISS": {"Al₀.₂₅Ga₀.₇₅N": {"valence": 0.0, "conduction": 4.6}, "amorphous SiO₂": {"valence": -1.25, "conduction": 7.29}}, "TASK": {"Al₀.₂₅Ga₀.₇₅N": {"valence": 0.0, "conduction": 3.68}, "amorphous SiO₂": {"valence": -0.89, "conduction": 7.61}}, "r²SCAN": {"Al₀.₂₅Ga₀.₇₅N": {"valence": 0.0, "conduction": 2.9}, "amorphous SiO₂": {"valence": -0.73, "conduction": 5.63}}, "G₀W₀ from HSE06, in the bulk crystal, on HSE06's scale, with no like correction to the defect's levels": {"known_error": "G₀W₀'s edges aren't shown to be better than the hybrids'. It has no vertex terms or vibrations, its gap of Si is 1.41 eV, or 26% over the 1.12 measured at room temperature, and a start from r²SCAN made seven crystals' gaps 6 to 15% narrower.", "Al₀.₂₅Ga₀.₇₅N": {"valence": -0.83, "conduction": 3.65}}}, "reaction_energy_at_mid-gap_eV": {"exchanging atoms with hcp Mg and α-Ga": {"HSE06": -0.8, "HISS": -0.93, "r²SCAN": -1.09}}, "effect on the gap of Al₀.₂₅Ga₀.₇₅N": {"bare, it has a deep level in the gap; with the passivant, it is neutral across the gap": ["HSE06", "TASK", "r²SCAN"], "bare, it has a deep level in the gap; with the passivant, it has a deep level in the gap, with a charge that has rebonded": ["HISS"]}, "lowest_held_charges_as_the_Fermi_level_rises_through_that_gap": {"bare": {"HSE06": ["+1", "0"], "HISS": ["+1", "0", "−1"], "TASK": ["+1", "0", "−1"], "r²SCAN": ["+1", "0"]}, "passivated": {"HSE06": ["0"], "HISS": ["+2", "0"], "TASK": ["0"], "r²SCAN": ["0"]}}, "charge_transition_levels_eV": {"bare": {"+1/0": {"HSE06": 3.08, "HISS": 3.58, "TASK": 2.51, "r²SCAN": 2.38}, "0/−1": {"HSE06": 3.74, "HISS": 4.25, "TASK": 3.61, "r²SCAN": 3.13}}, "passivated": {"+2/+1, which are never the lowest together in HSE06": {"HSE06": 0.02, "HISS": 0.49}, "+2/0": {"HSE06": -0.01, "HISS": 0.43}, "+1/0, which are never the lowest together in HSE06": {"HSE06": -0.05, "HISS": 0.38, "TASK": -0.51, "r²SCAN": -0.45}}}, "agreement_of_the_functionals": {"all_give_the_reaction_with_the_elements_one_sign": true}, "bare_at_mid-gap_in_HSE06": [{"charge": "+1", "net_spin_moment_mu_B": 0, "atoms": [{"atom": "Ga138", "bonds_angstrom": {"N124": 1.867, "N122": 1.872, "N125": 1.883}, "bond_angles_degrees": [115.2, 116.6, 122.3], "iao_charge": 0.97, "iao_charge_in_the_clean_stack": 0.67}], "largest_move_of_a_host_atom_angstrom": {"within 5 Å": 0.44, "beyond": 0.12}, "localised_orbitals": [{"eV": 4.34, "spin": "both", "filling": 0.0, "share_on_the_near_atoms": 0.5, "largest_shares": {"Ga138": 0.22, "N124": 0.05, "N122": 0.05, "N125": 0.04}}], "included_correction_for_periodic_images_eV": 0.12}], "passivated_in_HSE06": [{"charge": "+2", "net_spin_moment_mu_B": 0, "atoms": [{"atom": "Mg267", "bonds_angstrom": {"O152": 1.963, "O259": 1.992, "N125": 2.136}, "bond_angles_degrees": [105.3, 121.7, 131.9], "iao_charge": 1.69}, {"atom": "N122", "bonds_angstrom": {"Al136": 1.915, "Ga148": 1.945, "Ga107": 1.982}, "bond_angles_degrees": [106.9, 112.8, 124.4], "iao_charge": -0.65, "iao_charge_in_the_clean_stack": -0.91}, {"atom": "N124", "bonds_angstrom": {"Al109": 1.848, "Ga137": 1.889, "Ga140": 1.935}, "bond_angles_degrees": [103.5, 117.1, 122.8], "iao_charge": -0.65, "iao_charge_in_the_clean_stack": -0.94}], "new_bonds_angstrom": {"N96–Al141": 2.3, "N125–Mg267": 2.14, "O152–Mg267": 1.96, "O259–Mg267": 1.99}, "largest_move_of_a_host_atom_angstrom": {"within 5 Å": 0.48, "beyond": 0.2}, "hirshfeld_spins": {"N122": 0.74, "N124": -0.74}, "localised_orbitals": [{"eV": 1.17, "spin": "down", "filling": 0.0, "share_on_the_near_atoms": 0.76, "largest_shares": {"N122": 0.69}}], "included_correction_for_periodic_images_eV": 0.57}, {"charge": "+1", "net_spin_moment_mu_B": 1, "atoms": [{"atom": "Mg267", "bonds_angstrom": {"O152": 2.058, "N125": 2.162, "N122": 2.205, "O259": 2.236}, "bond_angles_degrees": [83.6, 94.4, 96.6, 107.5, 118.4, 153.3], "iao_charge": 1.66}, {"atom": "N124", "bonds_angstrom": {"Al109": 1.852, "Ga137": 1.884, "Ga140": 1.936}, "bond_angles_degrees": [105.3, 115.8, 122.6], "iao_charge": -0.65, "iao_charge_in_the_clean_stack": -0.94}, {"atom": "Ga142", "bonds_angstrom": {"N135": 1.889, "N126": 1.89, "N121": 1.898}, "bond_angles_degrees": [113.7, 115.9, 116.8], "iao_charge": 1.0, "iao_charge_in_the_clean_stack": 0.99}, {"atom": "O154", "bonds_angstrom": {"Si178": 1.637, "Al144": 1.81}, "bond_angles_degrees": [134.8], "iao_charge": -0.92, "iao_charge_in_the_clean_stack": -0.86}], "new_bonds_angstrom": {"N122–Mg267": 2.21, "N125–Mg267": 2.16, "O152–Mg267": 2.06, "O259–Mg267": 2.24}, "broken_bonds_angstrom": {"Ga142–O154": 2.75}, "largest_move_of_a_host_atom_angstrom": {"within 5 Å": 0.74, "beyond": 0.51}, "hirshfeld_spins": {"N124": 0.73}, "hyperfine_couplings_MHz": [{"atom": "Ga137", "isotope": "Ga-69", "isotropic": -153.7, "principal_values": [-158.9, -155.8, -146.5]}, {"atom": "N124", "isotope": "N-14", "isotropic": 32.1, "principal_values": [-6.0, -5.1, 107.4]}, {"atom": "Ga140", "isotope": "Ga-69", "isotropic": -100.2, "principal_values": [-103.0, -102.1, -95.4]}, {"atom": "Al109", "isotope": "Al-27", "isotropic": -27.8, "principal_values": [-30.1, -29.1, -24.2]}], "localised_orbitals": [{"eV": 1.47, "spin": "down", "filling": 0.0, "share_on_the_near_atoms": 0.72, "largest_shares": {"N124": 0.67}}], "included_correction_for_periodic_images_eV": 0.16}, {"charge": "0", "net_spin_moment_mu_B": 0, "atoms": [{"atom": "Mg267", "bonds_angstrom": {"N122": 2.003, "N124": 2.003, "N125": 2.009}, "bond_angles_degrees": [109.3, 109.3, 116.4], "iao_charge": 1.65}], "new_bonds_angstrom": {"N122–Mg267": 2.0, "N124–Mg267": 2.0, "N125–Mg267": 2.01}, "largest_move_of_a_host_atom_angstrom": {"within 5 Å": 0.13, "beyond": 0.12}, "included_correction_for_periodic_images_eV": 0.0, "near_atoms_angstrom": {"Mg267": [0.0, 0.0, 0.0], "N122": [-1.83, -0.64, -0.52], "N124": [1.38, -1.24, -0.76], "N125": [0.46, 1.89, -0.5], "Ga107": [-1.74, -0.53, -2.47], "Ga110": [0.52, 1.78, -2.49], "N93": [0.04, 0.01, -3.11], "Ga137": [1.01, -2.96, -0.15], "Ga148": [-3.06, 0.75, -0.01], "Al109": [1.36, -1.25, -2.59], "Ga140": [3.08, -0.85, 0.03], "Al141": [-0.89, 3.06, -0.38], "Ga143": [2.22, 2.32, 0.24], "Al136": [-2.24, -2.39, 0.0], "O151": [2.38, -1.85, 1.51], "O152": [-2.84, 1.22, 1.73], "N121": [-0.8, -3.54, -0.57]}}], "higher_forms_with_the_passivant": {"charge +1": {"r²SCAN": [{"eV_higher": 0.25, "net_spin_moment_mu_B": 1, "new_bonds_angstrom": {"N124–Mg267": 2.12, "N125–Mg267": 2.06, "O229–Mg267": 2.24}}]}}, "charges_tried_and_not_held_with_the_passivant": {"TASK": {"+2": "a hole lay in the stack's own filled states, wholly or in part"}, "r²SCAN": {"+2": "a hole lay in the stack's own filled states, wholly or in part"}}, "run_times": ["r²SCAN relaxation in our DFT code, 6 runs (265 to 266 atoms): 43 to 801 s each on 16 vCPUs (AMD EPYC, Intel Xeon).", "search of the defect's forms with the learned potential PET-MAD, 2 runs (265 atoms): 134 to 230 s each on 16 vCPUs (AMD EPYC, Intel Xeon).", "r²SCAN single point with a search for lower states in our DFT code, 4 runs (265 to 266 atoms): 146 to 211 s each on 16 vCPUs (AMD EPYC, Intel Xeon).", "r²SCAN rough single points on the proposed forms in our DFT code, 3 runs (265 atoms): 97 to 116 s each on 16 vCPUs (AMD EPYC, Intel Xeon).", "HSE06 relaxation in our DFT code, 5 runs (265 to 266 atoms): 20 to 61 s each on one H100.", "HSE06 single point with a search for lower states in our DFT code (266 atoms): 35 s on one H200.", "HSE06 relaxation in our DFT code, 3 runs (265 atoms): 21 to 32 s each on one H200.", "HSE06 single point with a search for lower states in our DFT code, 3 runs (265 atoms): 672 to 904 s each on 32 vCPUs (AMD EPYC, Intel Xeon).", "HISS single point with a search for lower states in our DFT code, 3 runs (265 atoms): 49 to 75 s each on one H200.", "HISS single point with a search for lower states in our DFT code, 4 runs (265 to 266 atoms): 55 to 88 s each on one H100.", "TASK single point with a search for lower states in our DFT code, 4 runs (265 to 266 atoms): 122 to 283 s each on 16 vCPUs (AMD EPYC, Intel Xeon).", "r²SCAN relaxation in our DFT code, 10 runs (265 to 266 atoms): 13 to 29 s each on one H100.", "r²SCAN single point with a search for lower states in our DFT code, 2 runs (265 atoms): 14 to 15 s each on one H100.", "HSE06 single point with a search for lower states in our DFT code, 4 runs (265 atoms): 39 to 82 s each on one H100.", "TASK single point with a search for lower states in our DFT code, 3 runs (265 atoms): 14 to 22 s each on one H100."]}